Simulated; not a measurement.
{"series": "Selective deposition: each precursor on bare Ta(110)", "what_changes": "the precursor", "about": "These values are gathered from the members' own records, and the series may have further members that aren't given here. A pair of members is compared in the methods that have both. The methods disagree on it if two put it in opposite orders, each by more than any stated margin, and it's otherwise too close to tell if one is within that margin. Signs are counted likewise. A percentage is null where the mean size is within the margin. Agreement between methods doesn't show that they're right.", "quantities": [{"quantity": "the whole molecule's adsorption energy, in eV", "methods_and_checks": ["Plane-wave PAW DFT on slabs in the DFT code. Learned potentials proposed the structures, r²SCAN+rVV10 converged them, and any other method is a single point on those. Energies have no zero-point terms. The fastest of the searched reactions is taken for each member, by transition-state theory at 250 °C and 10 Pa, so its sort can change along the series. No rate can exceed the gas's collisions with a site. A star marks what is bound to the surface, and an amorphous face is one small patch, whose sites may not be typical. A product can fall back until its by-product leaves, or until a further step uses it up, which is assumed to take a second. An H atom that splits off an arriving molecule on a metal is assumed not to return. This method's transition states missed our check against measurements: r²SCAN+rVV10 put 18 of 19, mostly of small molecules on silicon and metals, lower against the gas than experiments do, and was off by 0.38 eV on average (76% of their mean size, or 3.7 decades in a rate at 250 °C), and rev-vdW-DF2 by 0.30 eV (59%). A second check judged r²SCAN+rVV10's mean errors by pass marks that we fixed beforehand. Its measurements are mostly of small molecules, and its desorptions mostly of weakly bound ones, near 200 K. The 55 free-energy barriers to desorption from metals were 22% off, mostly too high, which passes, but is no better than guessing one value for all (rev-vdW-DF2 was 30% off, mostly too low, and misses). Without Au and Ag r²SCAN+rVV10's error is 32%, which would miss. The 31 on bare oxides and graphite were 18% off, which passes (rev-vdW-DF2 was 29% off, and misses). The 20 prefactors of desorption were 1.5 decades off, mostly too high, which only just passes, but is no better than guessing one value for all. The 16 free-energy barriers to a first reaction on metals were 26% off, mostly too low, which misses (rev-vdW-DF2 was 26% off, mostly too low, and misses). The 14 free-energy barriers to a layer's decomposition on metals were 51% off, mostly too high, which misses, and is no better than guessing one value for all (rev-vdW-DF2 was 50% off, and misses). The worst was four times too high, in a perfect layer that left its fragments no free site, and 3 more layers gave no value. The 10 chances that a precursor reacts at a collision were 4.2 decades off, too high in 8, which misses, and is no better than guessing one value for all (rev-vdW-DF2 was 4.0 decades off, too high in 8, and misses). About half of those references are our estimates from the dose that saturates a face, whereas the calculation is for its best site. The 12 chances that H₂ or CH₄ reacts at a collision with a metal were 1.6 decades off, too high in 12, which passes (rev-vdW-DF2 was 1.0 decades off, too high in 10, and passes). The 43 full layers' densities were 27% off, which misses. On metals the outcome was right for 42 of 43 molecules that react on heating, and 18 of 27 that leave whole, which misses. Another 5 of its slowest cases hadn't ended. No rate was checked for a precursor of Mo, Ru or Hf, on a native oxide, or for any precursor on a layer. These are calculated steps on ideal slabs, and no forecast of whether or where a film grows, even where the methods agree. A rule that we built on such steps called 22 of 50 published cases of selective deposition rightly (44%), where always saying “no selectivity” gets 25."], "members": [{"member": "Hf(NMe₂)₄ [tetrakis(dimethylamido)hafnium]", "r²SCAN+rVV10": -3.52, "rev-vdW-DF2": -2.86, "optB88-vdW": -2.91}, {"member": "MoCl₅ [molybdenum pentachloride]", "note": "The search for poses also met a reacted state (MoCl₅ → MoCl* + Cl* + Cl* + Cl* + Cl*) at about -10.5 eV in r²SCAN+rVV10, below the bound molecule and every product on the surface that is given. No path to it is given, so the molecule may be held more firmly than these values and rates suggest.", "r²SCAN+rVV10": -8.87, "rev-vdW-DF2": -7.77, "optB88-vdW": -7.56}, {"member": "MoF₆ [molybdenum hexafluoride]", "note": "The bound molecule has a bond far longer than in the gas (Mo–F, by 21%), so it's only loosely called whole.", "r²SCAN+rVV10": -4.28, "rev-vdW-DF2": -3.14, "optB88-vdW": -3.41}, {"member": "MoOCl₄ [tetrachlorooxomolybdenum]", "note": "No bound state of the whole molecule was found. The search for poses also met a reacted state (MoOCl₄ → MoCl* + O* + Cl* + Cl* + Cl*) at about -10.6 eV in r²SCAN+rVV10, below the bound molecule and every product on the surface that is given. No path to it is given, so the molecule may be held more firmly than these values and rates suggest."}, {"member": "Ru(tmm)(CO)₃ [tricarbonyl(trimethylenemethane)ruthenium]", "note": "The bound molecule has a bond far longer than in the gas (Ru–C, by 75%), so it's only loosely called whole. Its binding, and the barriers that count from it, are those of a molecule that has already opened or partly come apart. No result was reached for scission of its Ru–CO bond, which might be fast.", "r²SCAN+rVV10": -8.27, "rev-vdW-DF2": -7.0, "optB88-vdW": -6.72}, {"member": "RuO₄ [ruthenium tetroxide]", "note": "No bound state of the whole molecule was found. The search for poses also met a reacted state (RuO₄ → Ru* + O* + O* + O* + O*) at about -18.4 eV in r²SCAN+rVV10, below the bound molecule and every product on the surface that is given. No path to it is given, so the molecule may be held more firmly than these values and rates suggest."}]}, {"quantity": "the energy of the fastest reaction's top, from the reactants, in eV", "methods_and_checks": ["Plane-wave PAW DFT on slabs in the DFT code. Learned potentials proposed the structures, r²SCAN+rVV10 converged them, and any other method is a single point on those. Energies have no zero-point terms. The fastest of the searched reactions is taken for each member, by transition-state theory at 250 °C and 10 Pa, so its sort can change along the series. No rate can exceed the gas's collisions with a site. A star marks what is bound to the surface, and an amorphous face is one small patch, whose sites may not be typical. A product can fall back until its by-product leaves, or until a further step uses it up, which is assumed to take a second. An H atom that splits off an arriving molecule on a metal is assumed not to return. This method's transition states missed our check against measurements: r²SCAN+rVV10 put 18 of 19, mostly of small molecules on silicon and metals, lower against the gas than experiments do, and was off by 0.38 eV on average (76% of their mean size, or 3.7 decades in a rate at 250 °C), and rev-vdW-DF2 by 0.30 eV (59%). A second check judged r²SCAN+rVV10's mean errors by pass marks that we fixed beforehand. Its measurements are mostly of small molecules, and its desorptions mostly of weakly bound ones, near 200 K. The 55 free-energy barriers to desorption from metals were 22% off, mostly too high, which passes, but is no better than guessing one value for all (rev-vdW-DF2 was 30% off, mostly too low, and misses). Without Au and Ag r²SCAN+rVV10's error is 32%, which would miss. The 31 on bare oxides and graphite were 18% off, which passes (rev-vdW-DF2 was 29% off, and misses). The 20 prefactors of desorption were 1.5 decades off, mostly too high, which only just passes, but is no better than guessing one value for all. The 16 free-energy barriers to a first reaction on metals were 26% off, mostly too low, which misses (rev-vdW-DF2 was 26% off, mostly too low, and misses). The 14 free-energy barriers to a layer's decomposition on metals were 51% off, mostly too high, which misses, and is no better than guessing one value for all (rev-vdW-DF2 was 50% off, and misses). The worst was four times too high, in a perfect layer that left its fragments no free site, and 3 more layers gave no value. The 10 chances that a precursor reacts at a collision were 4.2 decades off, too high in 8, which misses, and is no better than guessing one value for all (rev-vdW-DF2 was 4.0 decades off, too high in 8, and misses). About half of those references are our estimates from the dose that saturates a face, whereas the calculation is for its best site. The 12 chances that H₂ or CH₄ reacts at a collision with a metal were 1.6 decades off, too high in 12, which passes (rev-vdW-DF2 was 1.0 decades off, too high in 10, and passes). The 43 full layers' densities were 27% off, which misses. On metals the outcome was right for 42 of 43 molecules that react on heating, and 18 of 27 that leave whole, which misses. Another 5 of its slowest cases hadn't ended. No rate was checked for a precursor of Mo, Ru or Hf, on a native oxide, or for any precursor on a layer. These are calculated steps on ideal slabs, and no forecast of whether or where a film grows, even where the methods agree. A rule that we built on such steps called 22 of 50 published cases of selective deposition rightly (44%), where always saying “no selectivity” gets 25."], "members": [{"member": "Hf(NMe₂)₄ [tetrakis(dimethylamido)hafnium]", "note": "Hf(NMe₂)₄ → C₈H₂₃HfN₄* + H*, by C–H scission.", "r²SCAN+rVV10": -3.13, "rev-vdW-DF2": -2.45, "optB88-vdW": -2.43}, {"member": "MoCl₅ [molybdenum pentachloride]", "note": "MoCl₅ → MoCl₄* + Cl*. A path with no barrier was found. The search for poses also met a reacted state (MoCl₅ → MoCl* + Cl* + Cl* + Cl* + Cl*) at about -10.5 eV in r²SCAN+rVV10, below the bound molecule and every product on the surface that is given. No path to it is given, so the molecule may be held more firmly than these values and rates suggest."}, {"member": "MoF₆ [molybdenum hexafluoride]", "note": "MoF₆ → MoF₄* + F* + F*. A path with no barrier was found. Bonds other than its own changed too, and the energies include that. The bound molecule has a bond far longer than in the gas (Mo–F, by 21%), so it's only loosely called whole."}, {"member": "MoOCl₄ [tetrachlorooxomolybdenum]", "note": "MoOCl₄ → MoOCl₃* + Cl*. A path with no barrier was found. In its product's settled form a further bond (Mo–O) is 32% longer than in the gas, and so has all but parted. The search for poses also met a reacted state (MoOCl₄ → MoCl* + O* + Cl* + Cl* + Cl*) at about -10.6 eV in r²SCAN+rVV10, below the bound molecule and every product on the surface that is given. No path to it is given, so the molecule may be held more firmly than these values and rates suggest."}, {"member": "Ru(tmm)(CO)₃ [tricarbonyl(trimethylenemethane)ruthenium]", "note": "Ru(tmm)(CO)₃ → C₇H₅O₃Ru* + H*, by C–H scission. The bound molecule has a bond far longer than in the gas (Ru–C, by 75%), so it's only loosely called whole. Its binding, and the barriers that count from it, are those of a molecule that has already opened or partly come apart. No result was reached for scission of its Ru–CO bond, which might be fast.", "r²SCAN+rVV10": -7.72, "rev-vdW-DF2": -6.43, "optB88-vdW": -6.08}, {"member": "RuO₄ [ruthenium tetroxide]", "note": "RuO₄ → Ru* + O* + O* + O* + O*, in which further bonds part too. One of its bonds parts where no saddle was located, so its saddle is that of another stage. Bonds other than its own changed too, and the energies include that. The search for poses also met a reacted state (RuO₄ → Ru* + O* + O* + O* + O*) at about -18.4 eV in r²SCAN+rVV10, below the bound molecule and every product on the surface that is given. No path to it is given, so the molecule may be held more firmly than these values and rates suggest.", "r²SCAN+rVV10": -14.48, "rev-vdW-DF2": -12.8, "optB88-vdW": -12.89}]}, {"quantity": "the fastest reaction's barrier from the bound molecule, in eV", "methods_and_checks": ["Plane-wave PAW DFT on slabs in the DFT code. Learned potentials proposed the structures, r²SCAN+rVV10 converged them, and any other method is a single point on those. Energies have no zero-point terms. The fastest of the searched reactions is taken for each member, by transition-state theory at 250 °C and 10 Pa, so its sort can change along the series. No rate can exceed the gas's collisions with a site. A star marks what is bound to the surface, and an amorphous face is one small patch, whose sites may not be typical. A product can fall back until its by-product leaves, or until a further step uses it up, which is assumed to take a second. An H atom that splits off an arriving molecule on a metal is assumed not to return. This method's transition states missed our check against measurements: r²SCAN+rVV10 put 18 of 19, mostly of small molecules on silicon and metals, lower against the gas than experiments do, and was off by 0.38 eV on average (76% of their mean size, or 3.7 decades in a rate at 250 °C), and rev-vdW-DF2 by 0.30 eV (59%). A second check judged r²SCAN+rVV10's mean errors by pass marks that we fixed beforehand. Its measurements are mostly of small molecules, and its desorptions mostly of weakly bound ones, near 200 K. The 55 free-energy barriers to desorption from metals were 22% off, mostly too high, which passes, but is no better than guessing one value for all (rev-vdW-DF2 was 30% off, mostly too low, and misses). Without Au and Ag r²SCAN+rVV10's error is 32%, which would miss. The 31 on bare oxides and graphite were 18% off, which passes (rev-vdW-DF2 was 29% off, and misses). The 20 prefactors of desorption were 1.5 decades off, mostly too high, which only just passes, but is no better than guessing one value for all. The 16 free-energy barriers to a first reaction on metals were 26% off, mostly too low, which misses (rev-vdW-DF2 was 26% off, mostly too low, and misses). The 14 free-energy barriers to a layer's decomposition on metals were 51% off, mostly too high, which misses, and is no better than guessing one value for all (rev-vdW-DF2 was 50% off, and misses). The worst was four times too high, in a perfect layer that left its fragments no free site, and 3 more layers gave no value. The 10 chances that a precursor reacts at a collision were 4.2 decades off, too high in 8, which misses, and is no better than guessing one value for all (rev-vdW-DF2 was 4.0 decades off, too high in 8, and misses). About half of those references are our estimates from the dose that saturates a face, whereas the calculation is for its best site. The 12 chances that H₂ or CH₄ reacts at a collision with a metal were 1.6 decades off, too high in 12, which passes (rev-vdW-DF2 was 1.0 decades off, too high in 10, and passes). The 43 full layers' densities were 27% off, which misses. On metals the outcome was right for 42 of 43 molecules that react on heating, and 18 of 27 that leave whole, which misses. Another 5 of its slowest cases hadn't ended. No rate was checked for a precursor of Mo, Ru or Hf, on a native oxide, or for any precursor on a layer. These are calculated steps on ideal slabs, and no forecast of whether or where a film grows, even where the methods agree. A rule that we built on such steps called 22 of 50 published cases of selective deposition rightly (44%), where always saying “no selectivity” gets 25."], "members": [{"member": "Hf(NMe₂)₄ [tetrakis(dimethylamido)hafnium]", "note": "Hf(NMe₂)₄ → C₈H₂₃HfN₄* + H*, by C–H scission.", "r²SCAN+rVV10": 0.38, "rev-vdW-DF2": 0.41, "optB88-vdW": 0.48}, {"member": "Ru(tmm)(CO)₃ [tricarbonyl(trimethylenemethane)ruthenium]", "note": "Ru(tmm)(CO)₃ → C₇H₅O₃Ru* + H*, by C–H scission. The bound molecule has a bond far longer than in the gas (Ru–C, by 75%), so it's only loosely called whole. Its binding, and the barriers that count from it, are those of a molecule that has already opened or partly come apart. No result was reached for scission of its Ru–CO bond, which might be fast.", "r²SCAN+rVV10": 0.55, "rev-vdW-DF2": 0.57, "optB88-vdW": 0.64}]}, {"quantity": "the fastest reaction's effective free-energy barrier G at 250 °C and 10 Pa, in eV, such that its rate for a site is (kT/h) exp(−G/kT)", "methods_and_checks": ["Plane-wave PAW DFT on slabs in the DFT code. Learned potentials proposed the structures, r²SCAN+rVV10 converged them, and any other method is a single point on those. Energies have no zero-point terms. The fastest of the searched reactions is taken for each member, by transition-state theory at 250 °C and 10 Pa, so its sort can change along the series. No rate can exceed the gas's collisions with a site. A star marks what is bound to the surface, and an amorphous face is one small patch, whose sites may not be typical. A product can fall back until its by-product leaves, or until a further step uses it up, which is assumed to take a second. An H atom that splits off an arriving molecule on a metal is assumed not to return. This method's transition states missed our check against measurements: r²SCAN+rVV10 put 18 of 19, mostly of small molecules on silicon and metals, lower against the gas than experiments do, and was off by 0.38 eV on average (76% of their mean size, or 3.7 decades in a rate at 250 °C), and rev-vdW-DF2 by 0.30 eV (59%). A second check judged r²SCAN+rVV10's mean errors by pass marks that we fixed beforehand. Its measurements are mostly of small molecules, and its desorptions mostly of weakly bound ones, near 200 K. The 55 free-energy barriers to desorption from metals were 22% off, mostly too high, which passes, but is no better than guessing one value for all (rev-vdW-DF2 was 30% off, mostly too low, and misses). Without Au and Ag r²SCAN+rVV10's error is 32%, which would miss. The 31 on bare oxides and graphite were 18% off, which passes (rev-vdW-DF2 was 29% off, and misses). The 20 prefactors of desorption were 1.5 decades off, mostly too high, which only just passes, but is no better than guessing one value for all. The 16 free-energy barriers to a first reaction on metals were 26% off, mostly too low, which misses (rev-vdW-DF2 was 26% off, mostly too low, and misses). The 14 free-energy barriers to a layer's decomposition on metals were 51% off, mostly too high, which misses, and is no better than guessing one value for all (rev-vdW-DF2 was 50% off, and misses). The worst was four times too high, in a perfect layer that left its fragments no free site, and 3 more layers gave no value. The 10 chances that a precursor reacts at a collision were 4.2 decades off, too high in 8, which misses, and is no better than guessing one value for all (rev-vdW-DF2 was 4.0 decades off, too high in 8, and misses). About half of those references are our estimates from the dose that saturates a face, whereas the calculation is for its best site. The 12 chances that H₂ or CH₄ reacts at a collision with a metal were 1.6 decades off, too high in 12, which passes (rev-vdW-DF2 was 1.0 decades off, too high in 10, and passes). The 43 full layers' densities were 27% off, which misses. On metals the outcome was right for 42 of 43 molecules that react on heating, and 18 of 27 that leave whole, which misses. Another 5 of its slowest cases hadn't ended. No rate was checked for a precursor of Mo, Ru or Hf, on a native oxide, or for any precursor on a layer. These are calculated steps on ideal slabs, and no forecast of whether or where a film grows, even where the methods agree. A rule that we built on such steps called 22 of 50 published cases of selective deposition rightly (44%), where always saying “no selectivity” gets 25."], "members": [{"member": "Hf(NMe₂)₄ [tetrakis(dimethylamido)hafnium]", "note": "Hf(NMe₂)₄ → C₈H₂₃HfN₄* + H*, by C–H scission. In r²SCAN+rVV10 that rate is 10^4.1 s⁻¹. Even unreacted, the molecule stays bound for over a second.", "r²SCAN+rVV10": 0.93, "rev-vdW-DF2": 0.93, "optB88-vdW": 0.93}, {"member": "MoCl₅ [molybdenum pentachloride]", "note": "MoCl₅ → MoCl₄* + Cl*. A path with no barrier was found. No value is given, since a reaction is crossed far faster than any lasts, so that the rate would rest on what happens next. Even unreacted, the molecule stays bound for over a second. The search for poses also met a reacted state (MoCl₅ → MoCl* + Cl* + Cl* + Cl* + Cl*) at about -10.5 eV in r²SCAN+rVV10, below the bound molecule and every product on the surface that is given. No path to it is given, so the molecule may be held more firmly than these values and rates suggest."}, {"member": "MoF₆ [molybdenum hexafluoride]", "note": "MoF₆ → MoF₄* + F* + F*. A path with no barrier was found. Bonds other than its own changed too, and the energies include that. In r²SCAN+rVV10 that rate is 10^4.2 s⁻¹. Even unreacted, the molecule stays bound for over a second. The bound molecule has a bond far longer than in the gas (Mo–F, by 21%), so it's only loosely called whole.", "r²SCAN+rVV10": 0.92, "rev-vdW-DF2": 0.92, "optB88-vdW": 0.92}, {"member": "MoOCl₄ [tetrachlorooxomolybdenum]", "note": "MoOCl₄ → MoOCl₃* + Cl*. A path with no barrier was found. In its product's settled form a further bond (Mo–O) is 32% longer than in the gas, and so has all but parted. In r²SCAN+rVV10 that rate is 10^4.2 s⁻¹. The search for poses also met a reacted state (MoOCl₄ → MoCl* + O* + Cl* + Cl* + Cl*) at about -10.6 eV in r²SCAN+rVV10, below the bound molecule and every product on the surface that is given. No path to it is given, so the molecule may be held more firmly than these values and rates suggest.", "r²SCAN+rVV10": 0.92, "rev-vdW-DF2": 0.92, "optB88-vdW": 0.92}, {"member": "Ru(tmm)(CO)₃ [tricarbonyl(trimethylenemethane)ruthenium]", "note": "Ru(tmm)(CO)₃ → C₇H₅O₃Ru* + H*, by C–H scission. In r²SCAN+rVV10 that rate is 10^4.2 s⁻¹. Even unreacted, the molecule stays bound for over a second. The bound molecule has a bond far longer than in the gas (Ru–C, by 75%), so it's only loosely called whole. Its binding, and the barriers that count from it, are those of a molecule that has already opened or partly come apart. No result was reached for scission of its Ru–CO bond, which might be fast.", "r²SCAN+rVV10": 0.92, "rev-vdW-DF2": 0.92, "optB88-vdW": 0.92}, {"member": "RuO₄ [ruthenium tetroxide]", "note": "RuO₄ → Ru* + O* + O* + O* + O*, in which further bonds part too. One of its bonds parts where no saddle was located, so its saddle is that of another stage. Bonds other than its own changed too, and the energies include that. In r²SCAN+rVV10 that rate is 10^4.3 s⁻¹. The search for poses also met a reacted state (RuO₄ → Ru* + O* + O* + O* + O*) at about -18.4 eV in r²SCAN+rVV10, below the bound molecule and every product on the surface that is given. No path to it is given, so the molecule may be held more firmly than these values and rates suggest.", "r²SCAN+rVV10": 0.91, "rev-vdW-DF2": 0.91, "optB88-vdW": 0.91}]}]}